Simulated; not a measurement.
{"formula": "K3Mg2HgF9", "space_group": "P-3m1", "property": "electric field gradients and quadrupole couplings", "method": {"name": "r²SCAN", "program": "dft", "known_error": "These runs use's own PAW data, which differ from the ground state's."}, "notes": ["The gradients are for atoms at rest. Vzz is the tensor's principal value of largest size. A coupling is the size of eQVzz/h, for the isotope's tabulated quadrupole moment Q (Stone, IAEA, INDC(NDS)-0833, 2021). A site's number counts its element's sites in the structure's order.", "Spin–orbit coupling is left out, which can move the gradients at and beside Hg. In our tests it moved some heavy elements' by next to nothing, and Bi's in Bi₂Se₃ by over half.", "We haven't compared a gradient at Hg with measurement, so the known error doesn't cover it.", "The remaining notes are on the crystal's structure and ground state.", "The gap of a halide in r²SCAN is typically 25 to 35% too narrow, by our tests.", "With spin–orbit coupling a gap in r²SCAN is usually too narrow, so it needn't be nearer the real one than the gap without."], "values": {"sites": {"K1": {"Vzz_1e21_V_per_m2": 0.051, "asymmetry": 0.0, "isotope": "39K", "quadrupole_coupling_size_MHz": 0.075, "highest_NQR_line_MHz": 0.037}, "K2": {"Vzz_1e21_V_per_m2": 0.33, "asymmetry": 0.0, "isotope": "39K", "quadrupole_coupling_size_MHz": 0.482, "highest_NQR_line_MHz": 0.241}, "Mg": {"Vzz_1e21_V_per_m2": 0.135, "asymmetry": 0.0, "isotope": "25Mg", "quadrupole_coupling_size_MHz": 0.65, "highest_NQR_line_MHz": 0.195}, "Hg": {"Vzz_1e21_V_per_m2": -6.92, "asymmetry": 0.0, "Vzz_axis": "along c", "isotope": "201Hg", "quadrupole_coupling_size_MHz": 64.7, "highest_NQR_line_MHz": 32.4}, "F1": {"Vzz_1e21_V_per_m2": 4.48, "asymmetry": 0.03}, "F2": {"Vzz_1e21_V_per_m2": 7.46, "asymmetry": 0.03}}}, "structure": {"cell": {"a": 5.825, "c": 7.298}, "sites": [["K", "1a", 0, 0, 0], ["K", "2d", "1/3", "2/3", 0.3284], ["Mg", "2d", "1/3", "2/3", 0.8518], ["Hg", "1b", 0, 0, 0.5], ["F", "3e", 0.5, 0, 0], ["F", "6i", 0.1767, 0.8233, 0.6906]], "relaxed_in": "r²SCAN", "starting_structure": "a calculated one from the Alexandria database"}, "ground_state": {"method": "r²SCAN", "program": "dft", "energy_above_hull_meV_per_atom": 24, "magnetic_order": "none"}, "run_times": {"this_property": ["r²SCAN single point with electric field gradients (15 atoms, 240 k-points): 15 s on 4 vCPUs (Intel Xeon)."]}}